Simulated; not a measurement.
{"film": "amorphous In–Ga–Zn oxide (In:Ga:Zn = 5:1:6)", "defect": "one added H", "method": "Plane-wave PAW DFT in VASP 6.6.1, with the potentials In_d, Ga_d_GW, Zn, O and H, at 450 eV, in a periodic amorphous cell of about 72 metal atoms, made self-consistent at the one k-point (¼, ¼, ¼). Each run begins with a rough one in PBEsol, which in a charged cell gives a BRMIX warning, as it starts from neutral atoms. Every run is a single point at a structure that r²SCAN relaxed in our DFT code, in a cell that a learned potential had quenched. A defect's structure is a minimum from a search about one site. It needn't be the lowest there, nor its charge the stable one. The cell has one defect for about 100 O, and a uniform background cancels any charge. Its O are matched to the perfect film's by the least movement, which also names any vacant site, and a distance from the defect is from the nearest of that site and its H. r²SCAN and LAK are meta-GGAs, and HSE06 is a screened hybrid. A shift is a core electron's binding energy, as XPS sees it, less its element's mean in the perfect cell. An initial-state shift has no hole, and is that of the depth of r²SCAN's 1s level, for the metals too. A shift with the hole comes from the cost in total energy of taking an electron from one atom's O 1s, In 3d, Ga 2p or Zn 2p shell and out of the cell, while the valence electrons relax, without spin, and the atoms and the other core electrons are held. That cost less the 1s level's depth is set against its mean over eight O, or two atoms of that metal, drawn at random from the perfect cell, and the difference is added to the initial-state shift. A defect's cell is aligned with the perfect one on the levels of the half of the atoms that lie furthest from the defect. The atoms described are any hydroxyl's O, the nearest metal to any H on metal and, where electrons are trapped, the nearby metal or pair of metals whose spheres gain most s electrons in r²SCAN. Beside an H, those must also match the metals that hold the electrons in our DFT code. If that leaves no O or no metal, the most changed one is added, which is that within 4 Å whose 1s level the defect moves most, up or down. In, Ga and Zn count as bonded to O within 2.65, 2.35 and 2.5 Å, and to H within 2.45, 2.2 and 2.25, and H to O within 1.3.", "film's_making": "The film is modelled by 7 cubic, periodic and stoichiometric cells of 162 atoms, with no surface and no hydrogen of their own. A learned potential cooled each from a melt, at 10 K/ps from 1,900 to 700 K, at no pressure. 1 more of this film's cells was dropped for beginning to crystallise. r²SCAN relaxed the cells to zero pressure, though a cube keeps a shear stress of about 1 GPa, and aged them: it put a vacancy (neutral, and +2) or a proton at each O, or a hydride beside each metal atom, relaxed, undid that and relaxed again, and kept any form that was over 0.04 eV lower with no O–O or metal–metal bond. A wider search can still find lower ones. A sputtered or ALD film isn't made so, and its structure may differ.", "known_errors": "An initial-state shift can have the wrong sign beside a defect: in our first 450 or so defects, r²SCAN's hole added 0.4 to 1.0 eV at a hydroxyl, and took 0.3 to 1.0 eV from a metal with trapped electrons, 0.2 ± 0.1 from a hydride's metal and 0.1 ± 0.2 from an O beside a vacancy. Beside a charged defect that was alone, with no free carriers, the shifts would be roughly 0.2 eV higher for each positive charge and lower for each negative one, which can be 100% of them, and that isn't added. The few drawn atoms leave the zero of the shifts with a hole unsure by about 0.04 eV, or 8% of a shift of 0.5 eV. In five defects' cells, a cutoff of 600 eV or four k-points moved r²SCAN's shifts by at most 0.01 eV, or 2% of their mean size. Between gases, such shifts were within about 5% of those of PySCF with all electrons, though each metal had only two or three gases. No larger cell was tried, and no second code has repeated a film.", "lab_check": "Against hydroxyls' measured O 1s shifts in eight crystalline hydroxides and oxyhydroxides, r²SCAN's were 14% (0.16 eV) off on average, mostly too small, which passes our bar of 25%. LAK's and HSE06's were 12% off. In amorphous InGaZnO₄, ZnGa₂O₄ and ZnAl₂O₄, seven separations of O 1s from a metal's line, less the same in that metal's own oxide, were 92% (0.23 eV) off in r²SCAN, which misses that bar, though the sources themselves scatter by 0.1 to 0.3 eV. The shifts of metal–metal bonds in GaSe and InSe had the right sign and were 33% too small, but are too few for a test. No shift at a vacancy or a hydride was checked.", "series": "XPS shifts: added H atoms in amorphous In–Ga–Zn oxide (In:Ga:Zn = 5:1:6)", "cell": {"name": "cell 7, site 100", "atoms_with_no_defect": "In30 Ga6 Zn36 O90", "side_Å": 12.73, "film's_density_g/cm³": 6.14}, "charge": "−1", "hydrogen_is": "H on metal", "atoms_within_4_Å_of_the_defect_or_described_below,_by_their_numbers_in_this_cell,_xyz_in_Å": "H 162: 0.00 0.00 0.00; Zn 48: 0.19 1.59 -0.31; Zn 36: 1.48 -0.92 0.64; In 14: -1.26 -0.19 1.55; Zn 46: -0.34 -0.96 -1.90; O 96: -0.82 1.02 -1.99; O 123: -0.30 -2.12 1.11; O 88: 1.54 -1.31 -1.44; O 112: 0.76 -0.14 2.46; O 100: -1.02 2.08 1.22; O 81: 2.66 0.74 0.55; O 161: -2.96 0.02 0.23; O 104: -1.84 -2.12 -1.41; In 28: -2.72 1.72 -1.14; O 117: 1.32 3.09 -0.70; Zn 64: 3.01 2.02 -0.88; In 16: -1.38 -3.56 0.04; Ga 34: 2.96 -0.55 -2.36; In 23: 2.53 1.00 2.72; O 144: 2.55 -2.79 0.88; Zn 52: 1.99 -3.17 -1.01; O 157: 2.74 1.24 -2.63; Zn 50: 0.98 -3.19 2.19", "about_this_form": ["This form came from a search for H on metal, which usually isn't the lowest at this charge: in r²SCAN a hydroxyl beside a metal–metal bond is often lower."], "atoms": [{"line": "O 1s of atom 117", "is": "the most changed O within 4 Å", "neighbours_(and_how_many_O_each_metal_has)": "Zn at 1.92 Å (3 O), Zn at 1.94 Å (4 O), Zn at 2.00 Å (4 O), In at 2.10 Å (5 O)", "from_the_defect_Å": 3.43, "in_the_perfect_film": "Zn at 1.91 Å (4 O), Zn at 1.99 Å (4 O), Zn at 2.04 Å (4 O), In at 2.05 Å (5 O)", "moved_from_there_Å": 0.2, "initial-state_shift_in_r²SCAN_eV": 0.65, "of_which_the_change_from_the_perfect_film_eV": 0.44, "shift_with_the_hole_eV": {"r²SCAN": 0.83, "LAK": 0.82, "HSE06": 0.84}}, {"line": "Zn 2p of atom 48", "is": "the nearest metal to an H on metal", "neighbours": "O at 1.92, 2.02 and 2.04 Å; H at 1.63 Å; nearest metal Zn at 2.91 Å", "from_the_defect_Å": 1.63, "in_the_perfect_film": "O at 1.98, 1.99, 1.99 and 2.00 Å; nearest metal Zn at 2.74 Å", "moved_from_there_Å": 0.24, "initial-state_shift_in_r²SCAN_eV": 0.76, "of_which_the_change_from_the_perfect_film_eV": 0.52, "shift_with_the_hole_eV": {"r²SCAN": 0.49, "LAK": 0.5, "HSE06": 0.46}}], "other_atoms_within_4_Å": {"columns": "the atom (and its neighbours), its distance from the defect in Å, its initial-state shift in r²SCAN, and the change in that from the perfect film, in eV", "rows": ["Zn 36 (5 O and 1 H, was 5 O) 1.86 0.16 0.02", "In 14 (5 O and 1 H, was 5 O) 2.01 -0.08 -0.02", "Zn 46 (4 O and 1 H, was 4 O) 2.16 -0.22 0.09", "O 96 (In2Zn2) 2.38 -0.10 -0.23", "O 123 (In2Zn2) 2.41 -0.53 -0.25", "O 88 (GaZn3) 2.48 0.26 0.00", "O 112 (In2Zn2) 2.58 -0.51 -0.05", "O 100 (In3Zn) 2.62 0.07 -0.18", "O 81 (InZn3) 2.82 -0.24 -0.09", "O 161 (In2Zn2) 2.97 -0.17 -0.02", "O 104 (InZn3) 3.14 -0.24 0.02", "In 28 (5 O) 3.41 0.17 0.11", "Zn 64 (4 O) 3.73 -0.25 -0.04", "In 16 (6 O) 3.82 -0.20 0.00", "Ga 34 (4 O) 3.82 -0.02 0.07", "In 23 (6 O) 3.85 -0.49 -0.05", "O 144 (GaZn3) 3.88 0.56 0.02", "Zn 52 (4 O) 3.88 0.18 0.01", "O 157 (InGaZn) 3.99 -0.13 0.06", "Zn 50 (4 O) 3.99 -0.05 -0.18"]}, "initial-state_shifts_in_r²SCAN_of_the_cell's_90_O": {"mean_change_from_the_perfect_film_of_the_11_within_4_Å_eV": -0.03, "greatest_eV": {"here": 0.82, "at_the_same_sites_in_the_perfect_film": 0.75}, "number_over_+0.8_eV": {"here": 1, "at_the_same_sites_in_the_perfect_film": 0}}, "rough_addition_to_the_shifts_beside_the_defect_if_it_were_alone,_with_no_background_or_free_carriers,_as_a_point_charge_in_the_film's_calculated_static_permittivity_eV": -0.19, "mean_seconds_for_one_hole_on_16_vCPUs,_with_the_last_two_starting_from_r²SCAN's_orbitals": {"the start in PBEsol": 150, "r²SCAN": 292, "LAK": 388, "HSE06": 1822}, "run_times": ["r²SCAN ground state, with core levels and field gradients, in VASP, 2 runs (162 to 163 atoms): 623 to 707 s each on 16 vCPUs (AMD EPYC, Intel Xeon).", "single points with a core hole in r²SCAN, then LAK, then HSE06, in VASP, 2 runs (163 atoms): 2,442 to 2,865 s each on 16 vCPUs (AMD EPYC, Intel Xeon).", "LAK ground state, with core levels and field gradients, in VASP (163 atoms): 860 s on 16 vCPUs (AMD EPYC).", "HSE06 ground state, with core levels and field gradients, in VASP (163 atoms): 3,112 s on 16 vCPUs (AMD EPYC)."]}